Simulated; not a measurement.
{"formula": "La2Pd3Si2", "space_group": "C2/m", "property": "plasma frequency and Fermi velocity", "method": {"name": "r²SCAN", "program": "The DFT code and BoltzTraP2 26.3.1", "known_error": "In our tests on 28 metals, its plasma frequencies missed the measured ones by 13% in the median and were mostly too high, most of all in the magnets Fe and FeSn, at 1.7 and 2.6 times the measured."}, "notes": ["BoltzTraP2 interpolated the bands from 431 irreducible k-points. The sums over the Fermi surface are at 300 K, without spin–orbit coupling. The plasma frequency is Drude's, unscreened. All electrons are taken to have one mean free path λ, which isn't calculated. Correlations that make electrons heavier are left out."], "structure": {"cell": {"a": 10.974, "b": 3.982, "c": 7.17, "beta": 115.79}, "sites": [["La", "4i", 0.3691, 0, 0.2332], ["Pd", "2a", 0, 0, 0], ["Pd", "4i", 0.144, 0, 0.4267], ["Si", "4i", 0.3505, 0, 0.7765]], "relaxed_in": "r²SCAN", "starting_structure": "a calculated one from the Alexandria database"}, "values": {"plasma_frequency_eV": 3.81, "rms_fermi_velocity_1e5_m_per_s": 4.68, "resistivity_times_mean_free_path_1e-16_ohm_m2": 16.8, "lowest_plasma_frequency_eV": 2.71, "highest_plasma_frequency_eV": 5.27, "resistivity_times_mean_free_path_along_best_axis_1e-16_ohm_m2": 9.09, "resistivity_times_mean_free_path_along_worst_axis_1e-16_ohm_m2": 29.5}, "ground_state": {"method": "r²SCAN", "program": "dft", "energy_above_hull_meV_per_atom": 95, "magnetic_order": "none"}, "notes_on_the_results": {"notes": ["The plasma frequency is 5.27 eV along b, 2.89 at 14° from the normal to the ab plane and 2.71 at 14° from a, with a root mean square of 3.81. On their own k-mesh, these sums have 0.51 states per eV and atom at the Fermi level.", "The resistivity times λ is 9.09 × 10⁻¹⁶ Ω m² along b, 28.4 at 6° from the normal to the ab plane and 29.5 at 6° from a, with a harmonic mean of 16.8.", "The remaining notes are on the crystal's structure and ground state.", "Another structure of this formula, one built by analogy with a form of La₂Ni₃Si₂, in space group P2_1/c, lies 31 meV per atom below the crystal."]}, "run_times": {"this_property": ["r²SCAN single point with band energies, 3 runs (7 atoms, 300 k-points): from 9 s (bands at 144 k-points) to 41 s (bands at 431 k-points) on 16 vCPUs, summing to 66 s.", "BoltzTraP2, band interpolation and Boltzmann transport, 2 runs (7 atoms, 4 bands): 4 s (431 irreducible k-points) and 5 s (144 irreducible k-points) on 4 vCPUs (AMD EPYC).", "Together these used 18 vCPU-minutes."]}}